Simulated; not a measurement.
{"formula": "BeSe", "space_group": "F-43m", "property": "large polarons", "method": {"name": "r²SCAN, by Fröhlich's model and Feynman's solution of it, from the band masses, the Born charges and the vibrations at Γ", "program": "dft", "known_error": "In our tests on six simple semiconductors and halides, the electrons' coupling lay within 20% of the value that follows from measurements in five (listed by Devreese, arXiv:cond-mat/0004497) and was half of it in CuCl (whose measured phonon we took from memory), and holes, edges of d or f bands and compounds of Pb, Bi or Po weren't tested."}, "notes": ["Spin–orbit coupling is left out. Where the edge is made of the p, d or f levels of Se, it can change a mass severalfold, and the other values change with the mass.", "Masses are in electron masses, at the polar phonons' energy from each band edge, and α is the Fröhlich coupling. The model leaves out short-range forces, which can trap a carrier whatever its α.", "The remaining notes are on the crystal's structure and ground state.", "The gap in r²SCAN is typically 20 to 30% too narrow, by our tests."], "structure": {"cell": {"a": 5.163}, "sites": [["Be", "4a", 0, 0, 0], ["Se", "4c", 0.25, 0.25, 0.25]], "relaxed_in": "r²SCAN", "starting_structure": "a calculated one from the Materials Project"}, "values": {"electron_frohlich_coupling": 0.387, "electron_polaron_binding_meV": 28, "electron_polaron_mass_m_e": 0.38, "hole_frohlich_coupling": 0.504, "hole_polaron_binding_meV": 36, "hole_polaron_mass_m_e": 0.66, "mean_longitudinal_polar_phonon_meV": 71}, "ground_state": {"method": "r²SCAN", "program": "dft", "energy_above_hull_meV_per_atom": 0, "magnetic_order": "none"}, "notes_on_the_results": {"notes": ["ε∞ is 5.57 and ε₀ is 7.47, and 1/ε∞ − 1/ε₀, as a mean over directions, is 0.0457. The longitudinal polar modes that screen most lie at about 71 meV.", "Electrons, at X: the conductivity mass is 0.35, and α uses ⟨√m⟩² = 0.37. Summed over the polar modes, α is 0.39, and with a mean phonon of 71 meV the length √(ħ/2mω) is 11.9 Å. The polaron is bound by 27.7 meV, and its mass is 0.38. By direction and band, the masses run from about 0.27 to 0.83 or more, so one mass stands for them only roughly.", "Holes, at Γ: the conductivity mass is 0.60, and α uses ⟨√m⟩² = 0.64, over 3 bands. Summed over the polar modes, α is 0.50, and with a mean phonon of 71 meV the length √(ħ/2mω) is 9.2 Å. The polaron is bound by 36.1 meV, and its mass is 0.66. With the band's anisotropy, the coupling is taken to add to the polaron's mass as α = 0.56 would in a round band. By direction and band, the masses run from about 0.16 to 2.8 or more, so one mass stands for them only roughly."]}, "run_times": {"this_property": ["r²SCAN DFPT Γ-point phonons, permittivity and Born charges with their ground state (2 atoms, 7×7×7 k-mesh, 8×8×8 k-mesh for the field's response in a reduced basis): 15 s on 4 vCPUs (AMD EPYC).", "r²SCAN single point with band energies, 2 runs (2 atoms, 7×7×7 k-mesh): 1 s (bands at 56 k-points) and 1 s (bands at 49 k-points) on 4 vCPUs (AMD EPYC).", "Together these used 68 vCPU-seconds."]}}